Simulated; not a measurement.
{"formula": "CaSi2", "space_group": "P-3m1", "property": "surface energy and work function", "of": {"face": "(0 1 -1 1)", "termination": "Si, with Ca at 0.23 Å beneath it as cut"}, "method": {"name": "r²SCAN on a slab", "program": "dft", "known_error": "In our r²SCAN tests, work functions were 0.2 eV too low on average and up to 0.7 (37 faces of 16 crystals), and five elements' mean surface energies within 21% of measurement; compounds' are untested."}, "notes": ["The surface stress is rough: in our test on one face of a metal, it went from 0.8 to 1.9 N/m with the mesh and the thickness.", "The cut breaks 8.6 Ca–Si (3.03 Å) and 4.3 Si–Si (2.39 Å) bonds per nm², for the two new faces together.", "The slab is bare and stoichiometric. A learned potential (PET-OMat) chose its cut and starting positions, from which r²SCAN relaxed it. A reconstruction may have been missed, and no other thickness was tried.", "The remaining notes are on the crystal's structure and ground state.", "A real form can lie above another if it is made at high pressure or temperature. DFT can also misrank two forms, as r²SCAN puts rutile above anatase, and hcp Co above bcc."], "values": {"surface_energy_J_per_m2": 0.69, "work_function_eV": 3.96, "tensile_surface_stress_averaged_over_directions_N_per_m": 1.4, "outer_atoms_move_out_from_slab_middle_A": {"Si": 0.11}}, "structure": {"cell": {"a": 3.882, "c": 4.921}, "sites": [["Ca", "1a", 0, 0, 0], ["Si", "2d", "1/3", "2/3", 0.4149]], "relaxed_in": "r²SCAN", "starting_structure": "a calculated one from the Materials Project", "slab": {"atoms": 18, "thickness_A": 16.7, "surface_cell": {"a": 3.88, "b": 6.27, "gamma": 108.0}}}, "ground_state": {"method": "r²SCAN", "program": "dft", "energy_above_hull_meV_per_atom": 20, "magnetic_order": "none"}, "notes_on_the_results": {"notes": ["The remaining notes are on the crystal's structure and ground state.", "The crystal lies 20 meV per atom above another structure of this formula, one from the Materials Project in space group R-3m."]}, "run_times": {"this_property": ["The learned potential PET-OMat, first guess at the structure, which DFT may not use (3 atoms): 9 s on 4 vCPUs (AMD EPYC).", "The learned potential PET-OMat, screening and relaxations of candidate slabs, 3 runs (at most 112 atoms): from 18 s (1 face) to 2.1 min (12 faces) on 16 vCPUs (AMD EPYC), summing to 2.7 min.", "r²SCAN relaxation in a fixed cell (18 atoms, 60 k-points, cell with vacuum, 6 steps): 49 s on 4 vCPUs (AMD EPYC 9R45).", "r²SCAN relaxation in a fixed cell, 3 runs (cell with vacuum): from 24 s to 32 s (both of those: 18 atoms, 60 k-points, 6 steps) on 16 vCPUs, summing to 83 s.", "r²SCAN single point, 4 runs: from 14 s (6 atoms, 1,764 k-points) to 24 s (18 atoms, 196 k-points, cell with vacuum) on 16 vCPUs, summing to 76 s.", "r²SCAN single point, 4 runs: from 9 s (3 atoms, 14×14×14 k-mesh) to 40 s (3 atoms, 4,704 k-points) on 4 vCPUs, summing to 93 s.", "Together these used 96 vCPU-minutes.", "These runs were for 4 cuts of its faces together."]}}